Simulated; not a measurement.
{"formula": "La6ScZn5", "space_group": "Cmmm", "property": "electric field gradients and quadrupole couplings", "method": {"name": "r²SCAN", "program": "dft", "known_error": "In our tests on 74 crystals, 83 quadrupole couplings of various elements lay typically 10% from the measured ones, and within 25% four times in five, though small ones can be far off."}, "notes": ["The gradients are for atoms at rest. Vzz is the tensor's principal value of largest size. A coupling is the size of eQVzz/h, for the isotope's tabulated quadrupole moment Q (Stone, IAEA, INDC(NDS)-0833, 2021). A site's number counts its element's sites in the structure's order."], "caution": "Some of these results are doubtful; see the notes after them.", "values": {"sites": {"La1": {"Vzz_1e21_V_per_m2": -6.7, "asymmetry": 0.02, "isotope": "139La", "quadrupole_coupling_size_MHz": 33.4, "highest_NQR_line_MHz": 7.16}, "La2": {"Vzz_1e21_V_per_m2": 3.62, "asymmetry": 0.65, "isotope": "139La", "quadrupole_coupling_size_MHz": 18.0, "highest_NQR_line_MHz": 3.69}, "Sc": {"Vzz_1e21_V_per_m2": 1.11, "asymmetry": 0.19, "Vzz_axis": "along c", "isotope": "45Sc", "quadrupole_coupling_size_MHz": 5.91, "highest_NQR_line_MHz": 1.26}, "Zn1": {"Vzz_1e21_V_per_m2": 1.89, "asymmetry": 0.65, "isotope": "67Zn", "quadrupole_coupling_size_MHz": 5.59, "highest_NQR_line_MHz": 1.57}, "Zn2": {"Vzz_1e21_V_per_m2": 3.23, "asymmetry": 0.18, "isotope": "67Zn", "quadrupole_coupling_size_MHz": 9.51, "highest_NQR_line_MHz": 2.84}, "Zn3": {"Vzz_1e21_V_per_m2": 0.55, "asymmetry": 0.57, "isotope": "67Zn", "quadrupole_coupling_size_MHz": 1.63, "highest_NQR_line_MHz": 0.462}}}, "structure": {"cell": {"a": 5.269, "b": 16.174, "c": 7.607}, "sites": [["La", "4k", 0, 0, 0.2762], ["La", "8n", 0, 0.3269, 0.2517], ["Sc", "2b", 0.5, 0, 0], ["Zn", "2c", 0.5, 0, 0.5], ["Zn", "4i", 0, 0.1462, 0], ["Zn", "4j", 0, 0.1676, 0.5]], "relaxed_in": "r²SCAN", "starting_structure": "a calculated one from the Alexandria database"}, "ground_state": {"method": "r²SCAN", "program": "dft", "energy_above_hull_meV_per_atom": 58, "magnetic_order": "none"}, "notes_on_the_results": {"notes": ["At La1, La2, Zn1, Zn2 and Zn3, a coarser mesh of k-points may change the gradient by up to a quarter, or by 0.04 × 10²¹ V/m² where it is small."]}, "run_times": {"this_property": ["r²SCAN single point with electric field gradients, 2 runs (12 atoms): 15 s (320 k-points) and 25 s (576 k-points) on 16 vCPUs (AMD EPYC)."]}}